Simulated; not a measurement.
{"material": "amorphous Ti₆₇Ge₃₃ oxide", "nominal_atomic_percent": {"Ge": 11.0, "O": 66.67, "Ti": 22.33}, "how_its_cells_were_made": "The learned potential PET-MAD-S 1.6 cooled 6 melts of about 100 atoms (starting temperature 2900 to 3300 K) at 63 to 73 K/ps, with its pressure corrected to DFT's, to 45% of their starting temperature, and then to 300 K in a few ps. VASP, in r²SCAN+rVV10 without spin, then relaxed each glass's atoms and volume at 0 K. Springs kept the hot anions from pairing. So fast a quench leaves more disorder than a real glass has, and the composition may really crystallise or unmix.", "cell": "Number 5 of 6. One cell's values scatter about the glass's.", "atoms_in_the_cell": {"Ge": 11, "O": 66, "Ti": 22}, "structure": {"method": "A learned potential's quench, last relaxed in r²SCAN+rVV10 by our DFT code.", "cubic_cell_side_angstrom": 10.907, "positions_angstrom": {"Ge": [[7.69, 9.22, 4.46], [9.36, 8.93, 8.34], [5.05, 1.5, 9.57], [0.33, 3.81, 3.38], [6.37, 4.82, 8.58], [4.07, 8.28, 0.62], [6.51, 6.55, 3.61], [6.15, 8.04, 8.85], [0.98, 6.32, 4.59], [2.35, 7.42, 7.03], [7.32, 3.63, 5.93]], "O": [[8.75, 4.86, 0.66], [1.04, 2.37, 2.31], [4.42, 3.15, 5.09], [2.68, 8.93, 10.73], [9.29, 2.24, 9.11], [0.94, 6.68, 6.29], [1.96, 7.04, 8.7], [1.07, 7.84, 3.79], [7.85, 8.31, 9.01], [5.33, 5.42, 4.26], [7.12, 10.56, 0.26], [1.3, 2.76, 8.63], [0.4, 9.16, 1.72], [10.6, 5.19, 4.33], [8.56, 2.28, 0.69], [6.16, 7.43, 2.15], [7.39, 10.19, 5.88], [4.71, 9.58, 1.64], [2.81, 4.26, 10.87], [3.78, 6.54, 6.54], [5.33, 9.05, 7.72], [8.13, 4.63, 8.79], [4.33, 10.82, 9.51], [7.97, 5.68, 3.16], [10.53, 5.07, 9.3], [7.1, 3.34, 4.24], [9.9, 0.23, 0.32], [6.75, 1.65, 9.32], [10.65, 0.44, 2.88], [2.53, 5.49, 4.36], [9.65, 3.16, 2.8], [10.84, 1.29, 6.83], [6.92, 7.7, 4.87], [1.41, 10.62, 8.62], [1.15, 4.93, 2.29], [10.63, 4.1, 6.87], [8.11, 2.21, 6.53], [5.58, 8.16, 10.55], [2.72, 3.91, 6.66], [6.97, 9.94, 3.02], [0.92, 10.49, 4.83], [2.39, 9.11, 6.68], [0.98, 2.77, 4.72], [5.93, 3.93, 7.08], [8.77, 10.68, 8.7], [5.25, 0.99, 6.78], [8.2, 5.14, 6.21], [5.61, 4.44, 10.06], [5.96, 6.45, 8.19], [4.75, 9.92, 4.76], [2.88, 0.41, 3.15], [2.43, 1.28, 6.43], [3.96, 3.83, 2.34], [6.35, 3.81, 1.8], [3.6, 6.76, 1.31], [2.08, 1.11, 0.01], [9.84, 7.1, 7.95], [10.39, 9.53, 7.02], [3.97, 2.49, 8.63], [5.42, 1.41, 3.12], [8.57, 8.49, 1.2], [0.05, 3.04, 0.14], [10.48, 8.62, 9.76], [0.86, 6.61, 0.23], [4.73, 2.05, 0.32], [9.37, 8.97, 4.14]], "Ti": [[2.15, 5.64, 1.04], [2.59, 10.57, 9.94], [4.76, 3.78, 0.68], [8.09, 4.17, 2.24], [1.74, 2.78, 10.3], [9.21, 1.27, 7.61], [0.1, 9.37, 3.57], [10.28, 1.73, 1.51], [9.46, 5.33, 7.51], [1.34, 1.13, 3.75], [10.04, 9.31, 0.55], [4.6, 10.74, 3.15], [6.85, 9.03, 1.4], [3.83, 5.07, 5.46], [9.39, 3.85, 10.23], [3.9, 2.27, 6.76], [8.11, 0.87, 10.35], [1.09, 10.45, 6.83], [1.08, 2.93, 6.78], [5.3, 3.2, 3.45], [5.59, 10.22, 6.34], [0.34, 6.8, 9.44]]}}, "density": {"method": "The volume that VASP's r²SCAN+rVV10 gave after the learned potential's quench.", "known_error": "It was 4% from the measured density (root mean square) in 45 oxide glasses and dense films.", "g_per_cm3": 3.72}, "thermal_conductivity": {"method": "Calculated by the harmonic theory of Allen and Feldman, in r²SCAN+rVV10 without spin, by our plane-wave PAW DFT code. That relaxed the cell's atoms again at its volume, to 0.003 eV/Å, and found its force constants by perturbation theory, at 500 eV and Γ. They were interpolated to 4×4×4 wavevectors, with the long-ranged forces of the Born charges. A mode's diffusivity sums its couplings to the others by the heat flux, and we gave that sum's delta function a Gaussian's standard deviation of 1.2 meV, which is four spacings of the lower half of the modes. The modes have Bose–Einstein statistics, and the structure is frozen at every temperature. Anharmonicity, the long free paths of sound waves, any electrons' heat and a film's interfaces are left out.", "known_error": "It usually reads low, and it failed its check on films. For about 55 bulk oxide glasses at room temperature, it gave a median 0.8 of the measured value, and 0.65 to 1.1 for eight in ten. About a quarter of those were measured as diffusivities, which we multiplied by our own heat capacities. For 19 oxide and nitride films the median was 0.8 too, but that range was 0.5 to 1.6, and it predicted the changes between one laboratory's films no better than assuming none. In–Zn and In–Ga–Zn oxides read 0.45 to 0.75, and no oxide of Hf or Zr could be checked. Other temperatures are nearly unchecked, and the cold values can be much lower still, as Si₃N₄'s was at 100 K.", "at_300_k_w_per_m_k": 0.878, "along_x_y_and_z_at_300_k_w_per_m_k": [0.801, 0.932, 0.9], "by_temperature_w_per_m_k": {"100 K": 0.457, "150 K": 0.621, "200 K": 0.734, "250 K": 0.816, "300 K": 0.878, "400 K": 0.959, "500 K": 1.01, "600 K": 1.04}}, "dielectric_response": {"method": "Perturbation theory in r²SCAN+rVV10 by our DFT code, on a shifted 2×2×2 mesh, with the ions' part from the harmonic modes at Γ. One soft mode can dominate that part in a cell.", "known_error": "These weren't themselves checked against measurements. In 356 oxide cells both constants were a median 2% above those of a method in VASP, whose static constant erred by about 25% against measured oxides. That one was 1.6 to 1.8 times too high for five of nine films with much La or Zr, and only 0.4 to 0.6 of the four highest measured constants, those of Nb₂O₅, SrTa₂O₆, LaLuO₃ and a bismuth borate.", "electronic_dielectric_constant": 4.11, "static_dielectric_constant": 15.7, "mean_born_charges_e": {"Ge": 4.01, "O": -2.26, "Ti": 4.78}}, "run_times": ["r²SCAN+rVV10 relaxation, perturbation theory with a field and Allen–Feldman sums in our DFT code (99 atoms): 543 s on 16 vCPUs (AMD EPYC)."]}